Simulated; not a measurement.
{"formula": "SiC", "space_group": "P6_3mc", "property": "point defect", "of": {"defect": "Na on C's site", "site": ["C", "2b", "1/3", "2/3", 0.4381]}, "method": {"name": "HSE06 supercell at one k-point, with the atoms relaxed from where r²SCAN left them after a search in PBEsol, and corrected for its size, with r²SCAN's changes of energy in a larger supercell of 184 atoms", "program": "VASP 6.6.1, with our DFT code for the band gap and the permittivities, and pydefect 0.10.1 for the correction", "known_error": "This sort of defect wasn't checked systematically, but donors' levels deeper than 0.1 eV were 0.3 eV from measured ones on average, and anion vacancies' 0.5 eV; those tests had no larger supercell and no relaxation in the hybrid. This method failed a later check on impurities of many sorts, though it would have passed without the cases in Ge. It missed 11 of 52 measured levels, and we allowed at most a fifth. With each missed one put at a band edge, it was off by 17% of the gap on average, and a guess of mid-gap by 24%. That leaves out 54 more, which it hadn't settled or hadn't been run for. Of the 33 in hosts other than Ge it missed 2, and was off by 9%, against that guess's 24%."}, "notes": ["VASP then relaxed the perfect cell and eight of the defect's structures in HSE06, on the same lattice. The perfect cell's atoms hardly moved. The valence-band top is the perfect cell's highest level, moved by r²SCAN's step from its k-point to the true top, and the gap of 3.1 eV is HSE06's by our DFT code.", "The remaining notes are on the crystal's structure and ground state.", "A crystal with this formula and space group has been made, but this one began from another, predicted structure, and needn't have the same arrangement of atoms.", "The gap in r²SCAN is typically 20 to 30% too narrow, by our tests."], "caution": "Some of these results are doubtful; see the notes after them.", "values": {"host_band_gap_eV": 3.14, "stable_charges": null, "transition_levels": [{"charges": "+3/+2", "above_valence_band_eV": 1.15, "below_conduction_band_eV": 1.99}, {"charges": "+2/0", "above_valence_band_eV": null, "below_conduction_band_eV": null}, {"charges": "0/-1", "above_valence_band_eV": null, "below_conduction_band_eV": null}]}, "structure": {"cell": {"a": 3.078, "c": 10.076}, "sites": [["Si", "2a", 0, 0, 0], ["Si", "2b", "1/3", "2/3", 0.2501], ["C", "2a", 0, 0, 0.1874], ["C", "2b", "1/3", "2/3", 0.4381]], "relaxed_in": "r²SCAN", "starting_structure": "a calculated one from the Alexandria database"}, "ground_state": {"method": "r²SCAN", "program": "our DFT code", "energy_above_hull_meV_per_atom": 0, "magnetic_order": "none"}, "notes_on_the_results": {"notes": ["Charges from +3 to −3 were calculated, in a supercell of 96 atoms whose images lie 10.1 Å apart. There, at one mean-value k-point, away from Γ, VASP relaxed 74 defect structures with PBEsol, and then, with r²SCAN, the best at each charge that the defect held. A relaxation stops, often at its first step in the second functional, once it is predicted to gain under 4 meV more in the first or 8 meV in the second, and that gain is counted. One that runs out of steps may have up to 50 meV left. The size correction (after Kumagai and Oba) uses a static permittivity of 9.8 to 10.4 by axis. Each of two sites of C had its own search through the charges. The numbers here are for the site C2, on which the defect costs least in PBEsol at a charge of −3.", "At a charge of +1 it was run only without spin, between two states that have spin. So a lower state there may have been missed, and the level that skips it isn't settled.", "With r²SCAN, VASP also relaxed the states that are stable or nearly so in a larger supercell, of 184 atoms whose images lie 13.0 Å apart, and corrected them likewise. That changed their energies by −0.09 eV at +3, −0.07 eV at +2, +0.25 eV at +1 and +0.01 eV at −1. HSE06 wasn't run in that cell, and its energies at those charges are given the same changes. A still larger cell might move a level by up to as much again, either way.", "Not every state passed its checks in the larger supercell: at a charge of 0, not every run there finished and came to rest (in the form with the electron trapped). So that cell gives no settled energy at a charge of 0. Any figure for that charge is only rough, and takes its change from the nearest states that passed, as 0.00 eV at 0. That leaves the list of stable charges and the levels (+2/0) and (0/−1) unsettled.", "As the Fermi level rises through the gap, the defect's charge seems to go from +3 to +2, then 0, then −1. (+3/+2) lies 1.15 eV above the valence-band top and 1.99 eV below the conduction-band bottom. (+2/0) isn't settled, and came out 1.96 eV above the valence-band top and 1.18 eV below the conduction-band bottom. It takes more than one electron at once, but there the charge +1 lies 0.07 eV higher, so near that a negative U isn't shown. (0/−1) isn't settled, and came out 2.45 eV above the valence-band top and 0.70 eV below the conduction-band bottom.", "At a charge of −1, it has 3 C at 2.36 to 2.71 Å and 5 Si at 2.39 to 2.77 Å, where C had 4 Si at 1.89 Å, and lies 0.9 Å off the site, and 2 Si atoms have moved 0.9 Å away from the defect's site. At a charge of 0, with one unpaired electron and 45% of the atoms' spin on two Si, it has 6 Si at 2.35 to 2.84 Å and 4 C at 2.52 to 2.56 Å, where C had 4 Si at 1.89 Å, and lies 0.9 Å off the site, and 2 Si atoms have moved 0.9 Å away from the defect's site. At a charge of +2, with one unpaired electron and 51% of the atoms' spin on one Si, it has 5 Si at 2.30 to 2.62 Å and 4 C at 2.36 to 2.43 Å, where C had 4 Si at 1.89 Å (of which 1 Si is now 3.06 Å away), and lies 1.2 Å off the site, and one Si atom has moved 0.9 Å away from the defect's site. At a charge of +3, it has 5 Si at 2.28 to 2.60 Å and 4 C at 2.29 to 2.47 Å, where C had 4 Si at 1.89 Å (of which 1 Si is now 3.10 Å away), and lies 1.3 Å off the site.", "The defect's own relaxation in HSE06 gained 0.01 eV at +3, 0.01 eV at +2, 0.02 eV at +1, 0.07 eV at 0, 0.02 eV at −1, 0.02 eV at −2 and 0.02 eV at −3.", "No figures are given for its capture of a hole at a charge of 0, since the larger supercell changed the energies of the two charges very unequally, but the atoms' relaxation between them was calculated only in the smaller one.", "The levels on the other site are only for information, and are from r²SCAN's energies in the first supercell, counted from HSE06's valence-band top. On C1 it costs 0.70 eV less in mid-gap, and has (+3/+2) at 1.25 eV; (+2/+1) at 2.16 eV; (+1/0) at 2.51 eV; (0/−1) unsettled at 3.10 eV.", "No charge more positive than +3 was calculated, though it may reach one, so a level may be missing. Only the nearest neighbours are listed, so longer bonds may be left out. An element's sites are numbered in the order in which the structure lists them.", "HSE06 often makes so wide a gap too narrow, by a few tenths of an eV or, in the widest, by over 2 eV, so levels may lie further from one edge or both than is given, and one just inside the true gap may be missed.", "This defect has no settled list of stable charges in r²SCAN or HSE06, so the functionals aren't compared on those, or on whether it has donor or acceptor levels. The one level that can be compared is (+3/+2): r²SCAN and HSE06 put it 36% and 37% of the way up their gaps, and differ by 1% of the gap. Levels that aren't settled in r²SCAN or HSE06 are left out of this comparison, and the functionals may differ more on those. These results aren't independent: the hybrid starts from r²SCAN's structures and spins and tries no other charge, and r²SCAN takes HSE06's band edges. The defect wasn't calculated in DD-RSH-CAM."]}, "run_times": {"this_property": ["Our DFT code, r²SCAN single point (8 atoms, 192 k-points): 10 s on 4 vCPUs (Intel Xeon).", "Our DFT code, HSE06 single point with band energies (8 atoms, 192 k-points, bands at 2 k-points): 10 s on 16 vCPUs (Intel Xeon).", "Our DFT code, r²SCAN single point with band energies (8 atoms, 300 k-points, bands at 4 k-points): 7 s on 4 vCPUs (Intel Xeon).", "Our DFT code, r²SCAN DFPT Γ-point phonons, permittivity and Born charges with their ground state (8 atoms, 192 k-points, further k-points of its own for the field's response): 13 s on 16 vCPUs (Intel Xeon).", "pydefect, finite-size charge corrections, 99 runs: 2 to 6 s each on 4 vCPUs (AMD EPYC), summing to 4.5 min.", "Its runs, timed or not, include those on the perfect crystal, and the semilocal search for the defect's structures."]}}